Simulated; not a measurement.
{"guest": "Ir", "face": "TaSi₂(10-12)", "about": "Ir in place of Si, from the face inwards. That bears on whether it gathers at the face of a growing film of TaSi2, or is buried in it. The face was cut from the crystal with a = 4.80, c = 6.59 Å, with Si outermost.", "method": "Plane-wave PAW DFT in VASP 6.6.1, with its usual datasets at 450 eV. rev-vdW-DF2 made the structures, from the proposals of the learned potential PET-MAD. RPBE, BEEF-vdW and r²SCAN+rVV10 are single points on those, with all lengths scaled to each one's own lattice. The face is an ideal one, in a small cell with no other defect, and energies are electronic unless they say otherwise. The slab is Ta24Si52, 10.2 Å thick with its lowest 24 atoms held, in a cell of 1.02 nm² by 23.9 Å. Its k-mesh is 2×2 shifted for structures and 4×3 shifted for energies, which are extrapolated from a Gaussian smearing of 0.2 eV, and have a dipole correction. The slab's runs have no spin, and each state was tested for a magnet from one start in rev-vdW-DF2. As the clean slab relaxed, an atom moved by 0.37 Å from the ideal cut. Against rev-vdW-DF2's, lengths are +0.6% in RPBE, +0.0% in BEEF-vdW, -0.5% in r²SCAN+rVV10. The guest is counted from solid Ir, and the atom that it replaces from solid Si, which needn't be in equilibrium with this compound.", "search": "One Si atom was replaced in each of 4 of its planes. At each site, PET-MAD relaxed 32 starts up to 1.5 Å off the site, and DFT the lowest one or two that stayed within 2.4 Å of it and left the other atoms on theirs. Any structure in which whole planes of the film had slid was set aside, even if lower, since these values are for the unfaulted film. The guest may be lower between the atoms, on top of the face, or where a neighbour has filled the site, none of which is sought here, and nor is any barrier.", "known_errors": ["Our check against measurements, mostly quoted ones, had only lone atoms in pure metals, with no halogen and only two on a lattice site. It added the interstitials' zero-point energies. For the deepest H's energy against the enthalpy of solution in the bulk, in 14 cases (H), rev-vdW-DF2 was off by a mean 0.11 eV (24% of their mean size), and by 21% in the changes between them, which met our mark. The first figure is 42% in RPBE, 52% in BEEF-vdW and 23% in r²SCAN+rVV10. For the face's state against the deepest, beside the enthalpy of segregation, in 15 cases (C, S, Si and H), rev-vdW-DF2 was off by a mean 0.29 eV (23% of their mean size), and by 56% in the changes between them, which missed our mark. The first figure is 25% in RPBE, 25% in BEEF-vdW and 30% in r²SCAN+rVV10. Those on a lattice site were off by 0.70 eV (50%) and 0.75 eV (79%), against measurements that we had marked beforehand as weak.", "In random samples, the differences between a case's states and tops moved by a mean 0.01 eV (1% of their mean size) and at most 0.10 eV, in 174 cases, with two more k-points each way in rev-vdW-DF2. Lone atoms' formation energies then moved by a mean 0.01 eV (1% of their mean size) and at most 0.14 eV, in 171 cases. The Bader charges' grid wasn't tested.", "Our DFT code, a second code with its own datasets, differed on the energies between states and tops by a mean 0.02 eV (1% of their mean size) and at most 0.14 eV, in 122 cases, and in r²SCAN+rVV10 by a mean 0.02 eV (1% of their mean size) and at most 0.15 eV, in 122 cases. It didn't repeat the formation energies.", "On lattice sites, a larger slab moved those differences in rev-vdW-DF2 by a mean 0.11 eV (13% of their mean size) and at most 0.53 eV, in 18 cases, and the formation energies by a mean 0.09 eV (5% of their mean size) and at most 0.59 eV, in 20 cases.", "Between the atoms, a larger slab moved those differences in rev-vdW-DF2 by a mean 0.08 eV (4% of their mean size) and at most 0.37 eV, in 9 cases, and the formation energies by a mean 0.05 eV (4% of their mean size) and at most 0.20 eV, in 9 cases.", "With three times the starts, on the same potential, 1 of 119 states and 1 of 15 tops were new or over 0.05 eV lower."], "sites": [{"site_under_the_outermost_atoms_Å": 0.0, "the_guest_lies": "beside or over the vacancy, rather than in it", "formation_energy_eV": {"rev-vdW-DF2": 1.5, "RPBE": 1.22, "BEEF-vdW": 1.3, "r²SCAN+rVV10": 1.51, "range": "0.29 eV, 21% of their mean size", "signs": "agree"}, "energy_over_that_at_4.2_Å_eV": {"rev-vdW-DF2": 0.26, "RPBE": 0.07, "BEEF-vdW": 0.04, "r²SCAN+rVV10": 0.17, "range": "0.22 eV, 163% of their mean size", "signs": "agree"}, "in_rev-vdW-DF2": {"move_off_the_site_Å": 1.38, "height_over_the_clean_face's_outermost_atoms_Å": 0.06, "nearest_neighbours_Å": {"Si": [2.29, 2.32], "Ta": [2.6, 2.65, 3.11]}, "bader_charge_e": -1.49, "largest_move_of_a_film_atom_Å": 0.37, "it_and_its_neighbours_Å": "Ir 0.00 0.00 0.06; Si -0.40 0.13 -2.19; Si -0.23 -2.30 -0.15; Ta 2.06 -0.93 -1.21; Ta -1.54 1.99 -0.78; Ta -2.69 -0.94 -1.18"}}, {"site_under_the_outermost_atoms_Å": 0.4, "the_guest_lies": "in the site", "formation_energy_eV": {"rev-vdW-DF2": 1.06, "RPBE": 0.83, "BEEF-vdW": 0.83, "r²SCAN+rVV10": 1.05, "range": "0.23 eV, 24% of their mean size", "signs": "agree"}, "energy_over_that_at_4.2_Å_eV": {"rev-vdW-DF2": -0.19, "RPBE": -0.33, "BEEF-vdW": -0.43, "r²SCAN+rVV10": -0.29, "range": "0.24 eV, 77% of their mean size", "signs": "agree"}, "in_rev-vdW-DF2": {"move_off_the_site_Å": 0.22, "height_over_the_clean_face's_outermost_atoms_Å": -0.3, "nearest_neighbours_Å": {"Si": [2.46, 2.52, 2.65], "Ta": [2.63, 2.78, 2.89]}, "bader_charge_e": -1.15, "largest_move_of_a_film_atom_Å": 0.52, "it_and_its_neighbours_Å": "Ir 0.00 0.00 -0.30; Si 1.04 -0.67 -2.43; Si 1.00 -2.31 -0.45; Ta -1.43 -1.77 -1.61; Si -0.12 2.15 -1.85; Ta 2.29 1.24 -1.25; Ta -2.48 1.18 -1.18"}}, {"site_under_the_outermost_atoms_Å": 1.9, "the_guest_lies": "in the site", "formation_energy_eV": {"rev-vdW-DF2": 0.7, "RPBE": 0.63, "BEEF-vdW": 0.72, "r²SCAN+rVV10": 0.79, "range": "0.16 eV, 23% of their mean size", "signs": "agree"}, "energy_over_that_at_4.2_Å_eV": {"rev-vdW-DF2": -0.55, "RPBE": -0.52, "BEEF-vdW": -0.54, "r²SCAN+rVV10": -0.55, "range": "0.03 eV, 6% of their mean size", "signs": "agree"}, "in_rev-vdW-DF2": {"move_off_the_site_Å": 0.1, "height_over_the_clean_face's_outermost_atoms_Å": -1.85, "nearest_neighbours_Å": {"Si": [2.52, 2.55, 2.64, 2.77, 2.88], "Ta": [2.62, 2.63, 2.69, 2.75, 2.92]}, "bader_charge_e": -1.3, "largest_move_of_a_film_atom_Å": 0.17, "it_and_its_neighbours_Å": "Ir 0.00 0.00 -1.85; Si 1.11 1.16 0.10; Si 0.05 -2.09 -0.39; Ta -1.26 2.00 -0.72; Ta 2.34 -0.99 -1.17; Si -1.18 -1.86 -3.29; Ta -2.42 -1.00 -1.23; Ta 1.16 -0.81 -4.20; Si 2.28 1.20 -2.87; Si -2.42 1.16 -2.90; Ta -0.05 2.24 -3.71"}}, {"site_under_the_outermost_atoms_Å": 4.2, "the_guest_lies": "in the site", "formation_energy_eV": {"rev-vdW-DF2": 1.25, "RPBE": 1.15, "BEEF-vdW": 1.26, "r²SCAN+rVV10": 1.34, "range": "0.19 eV, 15% of their mean size", "signs": "agree"}, "in_rev-vdW-DF2": {"move_off_the_site_Å": 0.19, "height_over_the_clean_face's_outermost_atoms_Å": -3.96, "nearest_neighbours_Å": {"Si": [2.48, 2.63, 2.63, 2.64, 2.81], "Ta": [2.63, 2.7, 2.82, 2.84, 2.85]}, "bader_charge_e": -1.28, "largest_move_of_a_film_atom_Å": 0.24, "it_and_its_neighbours_Å": "Ir 0.00 0.00 -3.96; Si -0.02 2.38 -3.26; Si -0.14 -2.18 -2.50; Ta -0.11 0.29 -1.35; Si 1.10 -1.85 -5.47; Si 2.22 1.00 -4.98; Ta 2.36 -1.14 -3.29; Si -2.44 1.00 -4.94; Ta -1.27 -0.90 -6.32; Ta -2.51 -1.14 -3.28; Ta -0.06 2.11 -5.88"}}], "run_times": ["rev-vdW-DF2 single points on a crystal at several volumes in VASP, 3 runs (1 to 9 atoms): 359 to 716 s each on 16 vCPUs (AMD EPYC).", "RPBE single points on a crystal at several volumes in VASP, 3 runs (1 to 9 atoms): 23 to 119 s each on 16 vCPUs (AMD EPYC).", "BEEF-vdW single points on a crystal at several volumes in VASP, 3 runs (1 to 9 atoms): 226 to 758 s each on 16 vCPUs (AMD EPYC, Intel Xeon).", "r²SCAN+rVV10 single points on a crystal at several volumes in VASP, 3 runs (1 to 9 atoms): 80 to 454 s each on 16 vCPUs (AMD EPYC).", "a search with the learned potential PET-MAD, 5 runs (76 atoms): 46 to 84 s each on 16 vCPUs (AMD EPYC, Intel Xeon).", "rev-vdW-DF2 relaxation of a slab in VASP, with the learned potential PET-MAD choosing the steps, 8 runs (76 atoms): 496 to 805 s each on 16 vCPUs (AMD EPYC, Intel Xeon).", "rev-vdW-DF2 single point on a slab in VASP, with Bader's charges by critic2, 6 runs (76 atoms): 511 to 688 s each on 16 vCPUs (AMD EPYC, Intel Xeon).", "RPBE, BEEF-vdW and r²SCAN+rVV10 single points on a slab in VASP, 5 runs (76 atoms): 1,823 to 2,793 s each on 16 vCPUs (AMD EPYC, Intel Xeon).", "rev-vdW-DF2 test for spin in VASP, 5 runs (76 atoms): 600 to 1,194 s each on 16 vCPUs (AMD EPYC, Intel Xeon)."]}